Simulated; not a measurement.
{"formula": "BaSrTi2O6", "space_group": "Fm-3m", "property": "the gap, split-off energies, and Rashba and valley splittings of an insulator", "method": {"name": "a study of the band edges with spin–orbit coupling, starting from the crystal as relaxed in r²SCAN", "program": "dft", "settings": {"functional": "r2SCAN"}, "run_in": "r²SCAN with spin–orbit coupling", "as_run": ["The DFT code calculated the crystal again in r²SCAN with spin–orbit coupling, self-consistently and with no atom moved."], "in_general": "The DFT code finds the band edges self-consistently with spin–orbit coupling, on the ground state's structure. A Rashba or other linear coefficient is half the slope at which the spins' branches part, from where time reversal joins them. In r²SCAN, split-off energies lie typically 5% under the measurements in Carrier and Wei (arXiv:cond-mat/0403409). One giant Rashba splitting matches Sakano's photoemission (arXiv:1205.3005). The gaps are too narrow. The DFT code gives the levels and spins. Our own scripts take their differences and slopes, and take the crystal field out of a split-off energy by Hopfield's model.", "caveats": ["The real crystal has Ba and Sr at random. This is an ordered cubic model of it, in which they alternate."]}, "notes": ["The DFT code calculated the crystal again in r²SCAN with spin–orbit coupling, self-consistently and with no atom moved.", "The crystal has an inversion, which with time reversal keeps every level twofold, so no band's spins are split."], "structure": {"cell": {"a": 7.905}, "sites": [["Ba", "4a", 0, 0, 0], ["Sr", "4b", 0.5, 0.5, 0.5], ["Ti", "8c", 0.25, 0.25, 0.25], ["O", "24d", 0, 0.25, 0.25]], "relaxed_in": "r²SCAN", "starting_structure": "a guess, made by putting Sr on some of the Ba sites of a supercell of BaTiO3"}, "values": {"band_gap_with_spin–orbit_coupling_in_r²SCAN_in_eV": 2.2, "split-off_energy_of_the_valence_edge_in_r²SCAN_in_eV": null, "spin_splitting_at_the_valence_edge_in_r²SCAN_in_meV": 0, "linear_coefficient_of_the_valence_edge's_spin_splitting_in_r²SCAN_in_eV_Å": 0, "share_of_Rashba's_pattern_in_the_valence_edge's_spins_in_r²SCAN_in_%": 0, "share_of_the_valence_edge's_spins_on_one_axis_in_r²SCAN_in_%": null, "overall_share_of_the_valence_edge's_spins_on_one_axis_in_r²SCAN_in_%": null, "split-off_energy_of_the_conduction_edge_in_r²SCAN_in_eV": 0.031, "spin_splitting_at_the_conduction_edge_in_r²SCAN_in_meV": 0, "linear_coefficient_of_the_conduction_edge's_spin_splitting_in_r²SCAN_in_eV_Å": 0, "share_of_Rashba's_pattern_in_the_conduction_edge's_spins_in_r²SCAN_in_%": 0, "share_of_the_conduction_edge's_spins_on_one_axis_in_r²SCAN_in_%": null, "overall_share_of_the_conduction_edge's_spins_on_one_axis_in_r²SCAN_in_%": null, "valley_splitting_of_the_valence_edge_in_r²SCAN_in_meV": 0}, "notes_on_the_results": {"notes": ["Band gap with the coupling: 2.20 eV, direct, at Γ, against 2.21 eV without it.", "Without the coupling, the valence edge at Γ is a threefold level. With it, the second pair of levels there lies under 1 meV lower than the first, and the third 18 meV lower. The closest fit to one threefold level has a split-off energy of 18 meV. That doesn't count as a value, since without the coupling another level lies only 221 meV beyond it, and may be among those pairs.", "Without the coupling, the conduction edge at Γ is a threefold level. With it, the edge there is fourfold, counting spins, and a twofold level lies 31 meV higher, which is the split-off energy."]}, "run_times": {"this_calculation": ["r²SCAN+SOC single point with band energies (10 atoms, 4×4×4 k-mesh, with a search for the band edges over many further k-points): 7 s on 16 vCPUs (AMD EPYC)."]}}